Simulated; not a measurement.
{"material": "amorphous Hf₅₁Sr₃₀Zr₁₉ oxide", "nominal_atomic_percent": {"Hf": 18.89, "O": 62.96, "Sr": 11.11, "Zr": 7.04}, "how_its_cells_were_made": "The learned potential PET-MAD-S 1.6 cooled 6 melts of about 100 atoms (starting temperature 4400 to 4500 K) at 96 to 290 K/ps, with its pressure corrected to DFT's, to 45% of their starting temperature, and then to 300 K in a few ps. VASP, in r²SCAN+rVV10 without spin, then relaxed each glass's atoms and volume at 0 K. Springs kept the hot anions from pairing. So fast a quench leaves more disorder than a real glass has, and the composition may really crystallise or unmix.", "cells": 6, "density": {"method": "The volume that VASP's r²SCAN+rVV10 gave after the learned potential's quench.", "known_error": "It was 4% from the measured density (root mean square) in 45 oxide glasses and dense films.", "g_per_cm3": 6.98}, "thermal_conductivity": {"method": "Calculated by the harmonic theory of Allen and Feldman, in r²SCAN+rVV10 without spin, by our plane-wave PAW DFT code. That relaxed each cell's atoms again at its volume, to 0.003 eV/Å, and found its force constants by perturbation theory, at 500 eV and Γ. They were interpolated to 4×4×4 wavevectors, with the long-ranged forces of the Born charges. A mode's diffusivity sums its couplings to the others by the heat flux, and we gave that sum's delta function a Gaussian's standard deviation of 0.99 to 1 meV, which is four spacings of the lower half of the modes. The modes have Bose–Einstein statistics, and the structure is frozen at every temperature. Anharmonicity, the long free paths of sound waves, any electrons' heat and a film's interfaces are left out.", "known_error": "It usually reads low, and it failed its check on films. For about 55 bulk oxide glasses at room temperature, it gave a median 0.8 of the measured value, and 0.65 to 1.1 for eight in ten. About a quarter of those were measured as diffusivities, which we multiplied by our own heat capacities. For 19 oxide and nitride films the median was 0.8 too, but that range was 0.5 to 1.6, and it predicted the changes between one laboratory's films no better than assuming none. In–Zn and In–Ga–Zn oxides read 0.45 to 0.75, and no oxide of Hf or Zr could be checked. Other temperatures are nearly unchecked, and the cold values can be much lower still, as Si₃N₄'s was at 100 K.", "numerical_tests": "In tests on three to fourteen oxide cells each, other k-points, a higher cutoff or HSE06 moved the value at 300 K by under 2%. Twice the atoms moved Al₂O₃'s by 2%, and SiO₂'s by −1 ± 8%. VASP's force constants, with our own sum, agreed within 3% in two cells.", "cautions": ["Some of these results are doubtful; see the notes after them."], "at_300_k_w_per_m_k": 0.716, "its_standard_error_over_the_cells": 0.01, "by_cell_at_300_k_w_per_m_k": {"1": 0.699, "2": 0.675, "3": 0.698, "4": 0.744, "5": 0.742, "6": 0.741}, "thermal_diffusivity_at_300_k_mm2_per_s": 0.315, "by_temperature_w_per_m_k": {"100 K": 0.387, "150 K": 0.515, "200 K": 0.606, "250 K": 0.671, "300 K": 0.716, "400 K": 0.772, "500 K": 0.803, "600 K": 0.821}, "notes_on_the_results": {"cautions": ["In cells 5 and 6, some interpolated modes away from Γ are imaginary, and are left out."]}}, "minimum_thermal_conductivity": {"method": "Cahill and Pohl's formula, for comparison, with the speeds of sound from Voigt's averages of VASP's r²SCAN+rVV10 elastic constants. For those a learned potential proposed how the ions follow a strain.", "known_error": "For about 75 oxides and nitrides, the value at 300 K was a median 1.0 times the measured one, and 0.7 to 1.6 for eight in ten. Such cells' Young's moduli average about a fifth under the measured ones, so the speeds are probably a tenth low.", "longitudinal_and_transverse_speeds_km_per_s": [4.48, 2.28], "at_300_k_w_per_m_k": 0.79, "at_high_temperature_w_per_m_k": 0.86}, "thermodynamics": {"method": "Our harmonic sums over the same r²SCAN+rVV10 modes of our DFT code, at constant volume.", "known_error": "They weren't checked against measurements. They leave out anharmonicity, expansion, the glass transition and the configurational entropy.", "heat_capacity_j_per_g_k": {"100 K": 0.148, "150 K": 0.214, "200 K": 0.264, "250 K": 0.3, "300 K": 0.326, "400 K": 0.359, "500 K": 0.377, "600 K": 0.388}, "vibrational_entropy_at_300_k_j_per_k_and_mole_of_atoms": 22.2, "zero_point_energy_mev_per_atom": 62.2}, "vibrations": {"method": "Our sums over the same harmonic r²SCAN+rVV10 modes and Allen–Feldman diffusivities of our DFT code, with the cells pooled. A participation ratio is 1 where all atoms share a mode's energy equally.", "known_error": "They weren't checked against measurements. In four cells of various glasses, VASP's wavenumbers agreed within about 5 cm⁻¹ (root mean square). So small a cell describes the lowest band poorly, and overstates a localised mode's participation ratio.", "columns": ["per cent of the modes", "their mean diffusivity in mm²/s", "per cent of the conductivity at 300 K", "their mean participation ratio at Γ", "per cent of the infrared intensity at Γ, by the Born charges of every cell"], "by_wavenumber_per_cm": {"0 to 50": [2.6, 0.74, 7.8, 0.18, 0.3], "50 to 100": [9.5, 0.45, 17.0, 0.26, 0.9], "100 to 150": [11.5, 0.367, 16.6, 0.28, 1.9], "150 to 200": [9.8, 0.315, 11.8, 0.34, 3.6], "200 to 250": [8.5, 0.241, 7.6, 0.37, 5.2], "250 to 300": [7.4, 0.233, 6.1, 0.33, 9.5], "300 to 350": [7.0, 0.265, 6.2, 0.31, 16.8], "350 to 400": [6.8, 0.281, 5.9, 0.3, 13.8], "400 to 450": [6.8, 0.283, 5.6, 0.29, 12.2], "450 to 500": [6.4, 0.258, 4.4, 0.28, 10.1], "500 to 550": [6.1, 0.247, 3.7, 0.25, 9.7], "550 to 600": [5.2, 0.248, 2.9, 0.25, 6.8], "600 to 650": [3.4, 0.251, 1.7, 0.23, 3.7], "650 to 700": [3.0, 0.24, 1.3, 0.22, 1.9], "700 to 750": [3.2, 0.182, 0.9, 0.17, 1.8], "750 to 800": [2.0, 0.106, 0.3, 0.1, 1.1], "800 to 850": [0.5, 0.048, 0.0, 0.05, 0.5], "850 to 900": [0.2, 0.062, 0.0, 0.02, 0.2]}}, "dielectric_response": {"method": "Perturbation theory in r²SCAN+rVV10 by our DFT code, on a shifted 2×2×2 mesh, with the ions' part from the harmonic modes at Γ. One soft mode can dominate that part in a cell, so these are medians over every cell.", "known_error": "These weren't themselves checked against measurements. In 356 oxide cells both constants were a median 2% above those of a method in VASP, whose static constant erred by about 25% against measured oxides. That one was 1.6 to 1.8 times too high for five of nine films with much La or Zr, and only 0.4 to 0.6 of the four highest measured constants, those of Nb₂O₅, SrTa₂O₆, LaLuO₃ and a bismuth borate.", "electronic_dielectric_constant": 3.92, "static_dielectric_constant": 16.9, "mean_born_charges_e": {"Hf": 4.67, "O": -2.4, "Sr": 2.58, "Zr": 4.84}}, "notes_on_the_results": {"remarks": ["1 of the 6 melts showed Bragg peaks at first, and ended amorphous only when cooled again, faster."]}, "run_times": ["r²SCAN+rVV10 relaxation, perturbation theory with a field and Allen–Feldman sums in our DFT code, 6 runs (97 to 100 atoms): 745 to 970 s each on 16 vCPUs (AMD EPYC)."]}